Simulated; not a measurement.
{"formula": "C10H14F6N2O4V2", "space_group": "P-1", "property": "magnetic ordering temperature, exchange couplings and magnons", "method": {"name": "r²SCAN+rVV10 fit to collinear orders' energies, with a classical Monte Carlo", "program": "The DFT code and UppASD 6.0.2", "known_error": "On insulators in our tests, it came within a quarter of the measured ordering temperature for 8 of 17, and was mostly too high."}, "notes": ["These values belong to the calculated collinear order, which may well not be the real one, and another order would have others.", "The couplings are from the energies of collinear orders, with the relaxed crystal held. 18 runs were made, in cells of up to 76 atoms. The k-meshes have 30 to 60 points.", "The Curie–Weiss temperature is much rougher than an ordering temperature, and can have the wrong sign where couplings compete.", "A coupling's neighbours are the number of such pairs that an atom of its first site has, on average.", "With the same couplings, quantum spins S would have mean-field and Curie–Weiss temperatures (S + 1)/S times as large as these classical ones.", "The remaining notes are on the crystal's structure and ground state.", "Without a U, the gap in r²SCAN+rVV10 of a compound with moments on an open d shell can be several times too narrow.", "r²SCAN+rVV10 can choose the wrong magnetic order, or give one to a crystal that really has none."], "caution": "Some of these results are doubtful; see the notes after them.", "values": {"curie_temperature_K": 0.47, "mean_field_temperature_K": 2.7, "curie_weiss_temperature_K": 2.7, "model_keeps_the_order": true, "magnon_bandwidth_meV": 2.9, "mean_spins_with_what_they_induce_μB": {"V": 1.0}, "chief_couplings": [{"pair": "V–V", "distance_Å": 3.34, "neighbours": 1, "J_meV": 0.54}, {"pair": "V–V", "distance_Å": 5.34, "neighbours": 1, "J_meV": 0.02}, {"pair": "V–V", "distance_Å": 5.46, "neighbours": 2, "J_meV": 0.08}, {"pair": "V–V", "distance_Å": 6.15, "neighbours": 1, "J_meV": -0.02}, {"pair": "V–V", "distance_Å": 6.91, "neighbours": 1, "J_meV": 0.01}]}, "structure": {"cell": {"a": 5.456, "b": 7.158, "c": 9.331, "alpha": 101.96, "beta": 98.72, "gamma": 95.44}, "sites": [["N", "2i", 0.0148, 0.1631, 0.221], ["H", "2i", 0.0255, 0.0613, 0.2866], ["H", "2i", 0.1077, 0.2355, 0.5758], ["H", "2i", 0.2704, 0.7223, 0.6851], ["H", "2i", 0.2505, 0.3993, 0.5061], ["H", "2i", 0.2968, 0.477, 0.8387], ["H", "2i", 0.3076, 0.2889, 0.9613], ["H", "2i", 0.3047, 0.0562, 0.1271], ["V", "2i", 0.4152, 0.794, 0.3723], ["C", "2i", 0.0034, 0.4281, 0.0464], ["C", "2i", 0.1511, 0.711, 0.7663], ["C", "2i", 0.1609, 0.577, 0.853], ["C", "2i", 0.1751, 0.2939, 0.0371], ["C", "2i", 0.1773, 0.1636, 0.1267], ["O", "2i", 0.2563, 0.2749, 0.5354], ["O", "2i", 0.4359, 0.719, 0.2006], ["F", "2i", 0.0861, 0.8742, 0.345], ["F", "2i", 0.2598, 0.5844, 0.4348], ["F", "2i", 0.4246, 0.9441, 0.6025]], "relaxed_in": "r²SCAN+rVV10", "starting_structure": "a measured one from the Crystallography Open Database"}, "ground_state": {"method": "r²SCAN+rVV10", "program": "dft", "energy_above_hull_meV_per_atom": 145, "magnetic_order": "ferromagnetic", "kind_of_order_is_decided_in_this_method": false}, "notes_on_the_results": {"notes": ["They are fitted to E = −Σ J e·e over pairs of unit vectors, so a positive J favours parallel spins. There are 7 couplings, out to 7.6 Å, which take in those of longer bonds. Of the couplings, 2 are too small to tell from none, and taken as none. The fit has no separate term for one bond within that reach, at 6.63 Å, so its coupling is either missing or taken in by others. The fit misses the energies by 0.00 meV per spin, where those energies span 0.72 meV per spin.", "All of one atom's couplings add up to: V +0.71 meV.", "In the model this order is stable against every small turn, so no spiral, canting or other order lies lower.", "In one direction its order has next to no stiffness, since its layers or chains are hardly coupled or since couplings cancel, and a lone layer or chain of such spins never quite orders. So the Monte Carlo's figure is only an estimate: the temperature at which the order spreads across the finite sample that was simulated, or across one of its layers. Whether and where the real crystal orders would depend on its anisotropy and on quantum fluctuations, which are left out.", "The magnons are from linear spin-wave theory without anisotropy, and some spins twist almost freely, at least in one direction, so no stiffness is given for the long waves.", "The remaining notes are on the crystal's structure and ground state.", "The magnetic order is undecided, since the lowest states are too close to rank with confidence."]}, "run_times": {"this_property": ["r²SCAN+rVV10 single point, 18 runs (spin-polarised): from 15 s (38 atoms, 60 k-points) to 33 s (76 atoms, 36 k-points) on 16 vCPUs (AMD EPYC), summing to 7.2 min.", "UppASD, classical Heisenberg Monte Carlo temperature scan with the model's ground state and spin waves (2 spins and 6 couplings per cell, supercells of some thousands of spins): 22 s on 16 vCPUs (AMD EPYC).", "Together these used 2.0 vCPU-hours."]}}